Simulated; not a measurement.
{"formula": "RaGa2O4", "space_group": "P6_322", "property": "electric field gradients and quadrupole couplings", "method": {"name": "r²SCAN", "program": "dft", "known_error": "In our tests on 74 crystals, 83 quadrupole couplings of various elements lay typically 10% from the measured ones, and within 25% four times in five, though small ones can be far off."}, "notes": ["The gradients are for atoms at rest. Vzz is the tensor's principal value of largest size. A coupling is the size of eQVzz/h, for the isotope's tabulated quadrupole moment Q (Stone, IAEA, INDC(NDS)-0833, 2021). A site's number counts its element's sites in the structure's order.", "We haven't compared a gradient at Ra with measurement, so the known error doesn't cover it.", "The values leave out spin–orbit coupling.", "The remaining notes are on the crystal's structure and ground state.", "Nearly all the compounds of Ra from which the hull is built are copies of like elements' compounds, so a missing competing phase is likelier than usual.", "The gap in r²SCAN is typically 20 to 30% too narrow, by our tests."], "values": {"sites": {"Ra": {"Vzz_1e21_V_per_m2": -33.1, "asymmetry": 0.0}, "Ga": {"Vzz_1e21_V_per_m2": 2.46, "asymmetry": 0.0, "Vzz_axis": "along c (towards a neighbouring O)", "isotope": "69Ga", "quadrupole_coupling_size_MHz": 10.2, "highest_NQR_line_MHz": 5.09}, "O1": {"Vzz_1e21_V_per_m2": 8.61, "asymmetry": 0.0, "isotope": "17O", "quadrupole_coupling_size_MHz": 5.33, "highest_NQR_line_MHz": 1.6}, "O2": {"Vzz_1e21_V_per_m2": 7.42, "asymmetry": 0.54, "isotope": "17O", "quadrupole_coupling_size_MHz": 4.6, "highest_NQR_line_MHz": 1.31}}}, "structure": {"cell": {"a": 5.368, "c": 9.244}, "sites": [["Ra", "2b", 0, 0, 0.25], ["Ga", "4f", "1/3", "2/3", 0.0517], ["O", "2c", "1/3", "2/3", 0.25], ["O", "6g", 0.66, 0, 0]], "relaxed_in": "r²SCAN", "starting_structure": "a guess, made by putting other elements into another crystal's structure, with its cell estimated from like compounds, by learned potentials and a fit to DFT's volumes"}, "ground_state": {"method": "r²SCAN", "program": "dft", "energy_above_hull_meV_per_atom": 8, "magnetic_order": "none"}, "notes_on_the_results": {"notes": ["By Löwdin's projections, Ga's p orbital along the axis of Vzz holds 0.43 electrons, and the two across it 0.44 each on average. These counts move charge from anions to cations, so they compare only between sites with like neighbours, and to about 0.03 electron. In our tests an imbalance of under 0.2 electron followed the gradient poorly.", "The remaining notes are on the crystal's structure and ground state.", "The crystal lies 8 meV per atom above another structure of this formula, one built by analogy with a form of BaGa₂O₄, in space group P6_3."]}, "run_times": {"this_property": ["r²SCAN single point with electric field gradients (14 atoms, 196 k-points): 32 s on 4 vCPUs (Intel Xeon).", "r²SCAN single point (14 atoms, 196 k-points): 55 s on 4 vCPUs (Intel Xeon).", "Together these used 5.8 vCPU-minutes."]}}